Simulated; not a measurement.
{"formula": "Hf2IrPd", "space_group": "C2/m", "property": "electric field gradients and quadrupole couplings", "method": {"name": "r²SCAN", "program": "our DFT code", "known_error": "These runs use's own PAW data, which differ from the ground state's."}, "notes": ["The gradients are for atoms at rest. Vzz is the tensor's principal value of largest size. A coupling is the size of eQVzz/h, for the isotope's tabulated quadrupole moment Q (Stone, IAEA, INDC(NDS)-0833, 2021). A site's number counts its element's sites in the structure's order.", "Spin–orbit coupling is left out, which can move the gradients at and beside Hf and Ir. In our tests it moved some heavy elements' by next to nothing, and Bi's in Bi₂Se₃ by over half."], "caution": "Some of these results are doubtful; see the notes after them.", "values": {"sites": {"Hf1": {"Vzz_1e21_V_per_m2": 4.17, "asymmetry": 0.62, "isotope": "177Hf", "quadrupole_coupling_size_MHz": 339, "highest_NQR_line_MHz": 69.8}, "Hf2": {"Vzz_1e21_V_per_m2": 5.76, "asymmetry": 0.82, "isotope": "177Hf", "quadrupole_coupling_size_MHz": 470, "highest_NQR_line_MHz": 93.4}, "Ir": {"Vzz_1e21_V_per_m2": 27.2, "asymmetry": 0.39, "Vzz_axis": "along b", "isotope": "191Ir", "quadrupole_coupling_size_MHz": 537, "highest_NQR_line_MHz": 275}, "Pd": {"Vzz_1e21_V_per_m2": 6.92, "asymmetry": 0.72, "isotope": "105Pd", "quadrupole_coupling_size_MHz": 110, "highest_NQR_line_MHz": 30.6}}}, "structure": {"cell": {"a": 13.49, "b": 3.235, "c": 8.821, "beta": 130.72}, "sites": [["Hf", "4i", 0.1381, 0, 0.2557], ["Hf", "4i", 0.1465, 0, 0.7783], ["Ir", "4i", 0.409, 0, 0.0357], ["Pd", "4i", 0.4088, 0, 0.5327]], "relaxed_in": "r²SCAN", "starting_structure": "a guess, made by putting other elements into another crystal's structure, and relaxing or resizing it with learned potentials"}, "ground_state": {"method": "r²SCAN", "program": "our DFT code", "energy_above_hull_meV_per_atom": 0, "magnetic_order": "none"}, "notes_on_the_results": {"notes": ["By Löwdin's projections in our DFT code, Ir's d orbitals hold 7.99 electrons, and dxy + dx²−y² − (dxz + dyz)/2 − dz² is 0.00, with z along the axis of Vzz. These counts move charge from anions to cations, so they compare only between sites with like neighbours, and to about 0.03 electron. A positive imbalance makes Vzz more positive, but uneven p orbitals, which aren't counted, often outweigh it.", "The gradient at Pd is what is left of large parts that cancel. In our repeats of gradients over 0.3 × 10²¹ V/m² that passed our other checks, our DFT code's and VASP's sizes differed by over a quarter at 3 of 36 sites of Pd.", "The gradient at Ir is less sure than the known error says.", "At Hf1, Hf2 and Pd, a coarser mesh of k-points may change the gradient by up to a quarter, or by 0.04 × 10²¹ V/m² where it is small.", "Where the asymmetry is near 1, Vzz's sign and axis say little.", "The remaining notes are on the crystal's structure and ground state.", "Learned potentials relaxed some other structures of this formula and put them higher, and DFT didn't calculate them, so one may still be lower."]}, "run_times": {"this_property": ["Our DFT code, r²SCAN single point with electric field gradients (8 atoms, 3,000 k-points): 54 s on 16 vCPUs (Intel Xeon).", "Our DFT code, r²SCAN single point with electric field gradients on a coarser k-mesh as a check (8 atoms, 1,280 k-points): 1.7 min on 4 vCPUs (Intel Xeon).", "Our DFT code, r²SCAN single point (8 atoms, 648 k-points): 18 s on 16 vCPUs (AMD EPYC).", "Together these used 26 vCPU-minutes."]}}